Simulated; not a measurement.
{"formula": "CuTcO4", "space_group": "Cmcm", "property": "band gap under pressure", "method": {"name": "r²SCAN, from cells of slightly less and more volume with the shape and atoms relaxed, at 0 K", "program": "dft", "known_error": "In our tests of r²SCAN on nine mostly stiff crystals without moments, the gap's dE/d ln V was on average 1.0 eV from the measured one and its dE/dP 7 meV per GPa, though a soft crystal's error per GPa can be many times that."}, "notes": ["The remaining notes are on the crystal's structure and ground state.", "r²SCAN puts Cu's and Ag's filled d levels too high, so such a compound's gap is typically 0.8 to 1.5 eV too narrow, and can close."], "caution": "Some of these results are doubtful; see the notes after them.", "structure": {"cell": {"a": 5.805, "b": 8.317, "c": 6.481}, "sites": [["Cu", "4a", 0, 0, 0], ["Tc", "4c", 0, 0.3552, 0.25], ["O", "8f", 0, 0.2321, 0.0338], ["O", "8g", 0.249, 0.4734, 0.25]], "relaxed_in": "r²SCAN", "starting_structure": "a calculated one from the Alexandria database"}, "values": {"gap_slope_with_pressure_meV_per_GPa": 14.3, "gap_slope_with_log_volume_eV": -0.55, "least_direct_gap_slope_with_log_volume_eV": 0.65, "hydrostatic_bulk_modulus_GPa": 38.5}, "ground_state": {"method": "r²SCAN", "program": "dft", "energy_above_hull_meV_per_atom": 0, "band_gap_eV": 0.45, "magnetic_order": "none"}, "notes_on_the_results": {"notes": ["With 2% less and more volume (steps of 0.02 in ln V), and the shape and atoms relaxed, the pressure changes by +0.84 and −0.70 GPa, which is a bulk modulus of 38.5 GPa. Each 1% of volume changes a by 0.07%, b by 0.26% and c by 0.67%.", "The r²SCAN gap changes by +13 meV when squeezed and by −9 meV when stretched, so dE/d ln V is −0.55 eV and dE/dP is 14.3 meV per GPa.", "The least direct gap changes by −12 meV when squeezed and by +14 meV when stretched, so its dE/d ln V is 0.65 eV and its dE/dP is −17.0 meV per GPa.", "A slope of under 1 eV in the volume is within the method's error, so even its sign is unsure."]}, "run_times": {"this_property": ["r²SCAN relaxation in a fixed cell, 6 runs (12 atoms, 288 k-points): from 6 s (3 steps) to 25 s (5 steps) on 16 vCPUs, summing to 88 s.", "r²SCAN single point with band energies, 3 runs (12 atoms, 144 k-points, bands at 32 k-points): 14 to 15 s each on 4 vCPUs (Intel Xeon), summing to 44 s.", "Together these used 26 vCPU-minutes."]}}